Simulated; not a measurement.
{"formula": "As2Se3", "space_group": "P2_1/c", "property": "a dopant's or impurity's charge states, levels and formation energy", "of": {"defect": "Al on As's site", "site": ["As", "4e", 0.3747, 0.1973, 0.7645]}, "series": ["Guests on As's site in As2Se3 (P2_1/c)", "Al on As's site in different crystals"], "results": {"r²SCAN+rVV10": {"method": {"name": "r²SCAN+rVV10 supercell at one k-point, searched from several starting structures in PBEsol, corrected for its size, and set against HSE06's band edges, with the energies of the states that are stable or nearly so from a larger supercell of 120 atoms at four k-points", "program": "VASP 6.6.1 for the supercells and the alignment of the band edges, and our DFT code for the host's permittivities, gap in HSE06 and competing phases, with our own scripts for the search, the relaxations and the size correction", "known_error": "As it's run here, against 16 measured levels of s and p elements on a site (12 in Si or Ge), this method was 0.09 eV off on average, or 7% of the gap (34% at worst), where guessing mid-gap is 31% off. That passed our mark. It gave no value for 2 more. The tests of the method as it's run here weren't blind: the calculation, and our rules for which values count, were refined after results on those cases had been seen, though nothing was fitted to them. Formation energies were checked only for 8 interstitial 3d metals in Si, and were 0.43 eV (16%) from measured ones on average, and mostly too low.", "formation_energies": "They are VASP's, all shifted by under 0.01 eV, which is our DFT code's difference from it on single points at a charge of 0, each with its own elements. That is because VASP's PAW files here are lighter."}, "values": {"host_band_gap_in_HSE06_eV": 2.0, "stable_charges": [0, -2], "further_charges_may_be_stable": true, "transition_levels": [{"charges": "0/-2", "above_valence_band_eV": 1.81, "below_conduction_band_eV": 0.18}], "formation_energy_with_fermi_level_at_valence_band_top_eV": {"0": 0.76, "-1": 2.87, "-2": 4.38}, "formation_energy_with_fermi_level_in_mid_gap_eV": 0.76, "growth_for_these_energies": {"favours_the_defect": "most", "chemical_potentials_from_elements_at_0_K_eV": {"Al": -2.13, "As": 0.0}, "in_equilibrium_with": ["solid Al₂Se₃ from the Materials Project"]}}, "bader_charges": {"method": "Bader's partition of r²SCAN+rVV10's density in our DFT code, on VASP's structures and spins, in units of e. They are usually much smaller than formal charges.", "by_the_cell's_charge": {"0": {"guest": 2.21, "atom_that_it_replaces": 0.55, "nearest_neighbours": [{"element": "Se", "count": 4, "mean_charge": -0.78, "in_the_perfect_crystal": -0.35}]}, "−2": {"guest": 2.19, "atom_that_it_replaces": 0.55, "nearest_neighbours": [{"element": "Se", "count": 5, "mean_charge": -0.74, "in_the_perfect_crystal": -0.36}]}}}, "second_code": {"method": "Our DFT code repeated the stable states in r²SCAN+rVV10 as single points on VASP's structures and spins, with its own PAW files and its own energies of the elements. It then searched each for a lower electronic state, with the spin free and the atoms held. The structures, the band edges, any change in a larger supercell and any hydrogen-like estimate are taken from the first calculation, so those aren't checked.", "levels_above_valence_band": {"(0/−2)": {"VASP_eV": 1.81, "dft_eV": 1.83, "difference_as_percent_of_the_gap": 0.7}}, "formation_energy_from_the_elements_in_mid_gap": {"VASP_eV": -1.38, "dft_eV": -1.38, "difference_as_percent": 0.3}, "search_by_charge": {"0": "It found no state more than 0.05 eV lower.", "−2": "It found no state more than 0.05 eV lower."}}}, "HSE06": {"method": {"name": "HSE06 supercell at one k-point, with the atoms relaxed from where r²SCAN+rVV10 left them after a search in PBEsol, and corrected for its size, with r²SCAN+rVV10's changes of energy in a larger supercell of 120 atoms at four k-points", "program": "Our DFT code, after the semilocal runs in VASP 6.6.1, with our own scripts for the search, the relaxations and the size correction", "known_error": "As it's run here, against 18 measured levels of s and p elements on a site (13 in Si or Ge), this method was 0.08 eV off on average, or 9% of the gap (36% at worst), and mostly too high, where guessing mid-gap is 32% off. That passed our mark. The tests of the method as it's run here weren't blind: the calculation, and our rules for which values count, were refined after results on those cases had been seen, though nothing was fitted to them."}, "values": {"host_band_gap_eV": 2.04, "stable_charges": [0, -2], "further_charges_may_be_stable": true, "transition_levels": [{"charges": "0/-2", "above_valence_band_eV": 1.88, "below_conduction_band_eV": 0.16}]}, "second_code": {"method": "For a random sample, VASP repeated this study in HSE06 with its own PAW files, from the same structures of r²SCAN's, which it relaxed. It shares the host's gap, the step from the supercell's k-point to the valence-band top, the permittivity and r²SCAN's changes in a larger supercell. It tried only the spins that r²SCAN had, and made no search for a lower state.", "levels_above_valence_band": {"(0/−2)": {"dft_eV": 1.88, "VASP_eV": 1.88, "difference_as_percent_of_the_gap": 0.0}}, "formation_energy_from_the_elements_in_mid_gap": {"dft_eV": -1.48, "VASP_eV": -1.5, "difference_as_percent": -0.9}}}, "DD-RSH-CAM": {"method": {"name": "DD-RSH-CAM supercell at one k-point, with the atoms relaxed from where r²SCAN+rVV10 left them after a search in PBEsol, and corrected for its size, with r²SCAN+rVV10's changes of energy in a larger supercell of 120 atoms at four k-points", "program": "Our DFT code, after the semilocal runs in VASP 6.6.1, with our own scripts for the search, the relaxations and the size correction", "known_error": "As it's run here, against 16 measured levels of s and p elements on a site (13 in Si or Ge), this method was 0.10 eV off on average, or 10% of the gap (42% at worst), and mostly too high, where guessing mid-gap is 31% off. That passed our mark. It gave no value for 2 more. The tests of the method as it's run here weren't blind: the calculation, and our rules for which values count, were refined after results on those cases had been seen, though nothing was fitted to them."}, "values": {"host_band_gap_eV": 2.16, "stable_charges": [0, -2], "further_charges_may_be_stable": true, "transition_levels": [{"charges": "0/-2", "above_valence_band_eV": 1.94, "below_conduction_band_eV": 0.21}]}, "second_code": {"method": "For a random sample, VASP repeated this study in DD-RSH-CAM with its own PAW files, from the same structures of r²SCAN's, which it relaxed. It shares the host's gap, the step from the supercell's k-point to the valence-band top, the permittivity and r²SCAN's changes in a larger supercell. It tried only the spins that r²SCAN had, and made no search for a lower state.", "levels_above_valence_band": {"(0/−2)": {"dft_eV": 1.94, "VASP_eV": 1.98, "difference_as_percent_of_the_gap": 1.8}}}}}, "agreement": "The functionals r²SCAN+rVV10, HSE06 and DD-RSH-CAM agree that this defect can turn negative (an acceptor level), and that it is stable at a charge of 0 and −2. A level counts here however deep it is, and needn't dope the crystal. Further charges may be stable in each. The one level that can be compared is (0/−2): r²SCAN+rVV10, HSE06 and DD-RSH-CAM put it 90%, 92% and 90% of the way up their gaps, and differ by 2% of the gap. These results aren't independent: the hybrids start from r²SCAN+rVV10's structures and spins, or from each other's, and try no other charge, and r²SCAN+rVV10 takes HSE06's band edges.", "formation_energy_from_the_elements_in_mid_gap": {"about": "The guest comes from its element at 0 K, and any atom that it replaces returns to its own, so no compound limits their chemical potentials. The Fermi level is in the middle of HSE06's gap, and each method has its own lowest charge there. The elements have r²SCAN's structures and magnetic orders in each method, but for weak moments and moves worth under 0.05 eV, and any change that r²SCAN found in a larger supercell is added in each. Unless it's noted otherwise, the r²SCAN and rev-vdW-DF2 values are VASP's, shifted by our DFT code's difference from it on single points in r²SCAN. The HSE06 value comes from the same code and supercells as its levels, with no dispersion forces. The rev-vdW-DF2 value comes from single points in VASP on r²SCAN's structures and spins, at each charge within 0.5 eV of the lowest in r²SCAN. HSE06's and rev-vdW-DF2's formation energies haven't been checked against measurements.", "r²SCAN+rVV10": {"program": "VASP, shifted towards our DFT code", "charge": 0, "energy_eV": -1.38}, "HSE06": {"program": "our DFT code", "charge": 0, "energy_eV": -1.48, "by_charge_with_fermi_level_at_valence_band_top_eV": {"0": -1.48, "−2": 2.27}}, "rev-vdW-DF2": {"program": "VASP, shifted towards our DFT code", "charge": 0, "energy_eV": -1.19}, "agreement": {"on_the_sign": "they agree", "spread_eV": 0.29, "spread_as_percent_of_the_mean_size": 21}}, "explaining_quantities": {"about": "These are for the first supercell, and the charges that came out stable, except those whose energy is only an estimate. Each functional relaxes from the last one's structure, and stops once it's predicted to gain under 8 meV more (16 in r²SCAN, after its first step), so distances may be a few hundredths of an Å off its own minimum, or still the last one's. One k-point can split bonds that should be equal, by as much as 6% for a soft centre in a narrow gap, and so a splitting of that size doesn't show a real distortion. A guest's move off its site may be false too. Orbitals are Kohn–Sham ones at the supercell's one k-point, which misses the band edges, and count from that functional's own valence-band top with no correction for the cell's charge, so they aren't transition levels. The nearest atoms needn't all be bonded.", "host_band_edges_on_r²SCAN+rVV10's_structure_with_the_mean_potentials_aligned": {"r²SCAN+rVV10": {"valence_band_top_eV": 0.0, "conduction_band_bottom_eV": 1.48}, "HSE06": {"valence_band_top_eV": -0.25, "conduction_band_bottom_eV": 1.75}}, "host_static_permittivity_in_r²SCAN_principal_values": [7.4, 12.0, 14.9], "r²SCAN+rVV10": {"moments_and_shares": "within VASP's atomic spheres", "nearest_atoms_of_the_replaced_atom_Å": {"Se": [2.41, 2.42, 2.44]}, "by_charge": {"0": {"nearest_atoms_Å": {"Se": [2.36, 2.37, 2.38, 2.56]}, "guest_off_its_site_Å": 0.52, "largest_move_of_a_host_atom_Å": 0.89, "the_cell's_moment_μB": 0, "highest_filled_orbital": {"eV": -0.17, "percent_on_the_guest": 0}, "lowest_empty_orbital": {"eV": 1.57, "percent_on_the_guest": 0}}, "-2": {"nearest_atoms_Å": {"Se": [2.37, 2.46, 2.49, 2.59, 2.67]}, "guest_off_its_site_Å": 0.25, "largest_move_of_a_host_atom_Å": 1.22, "the_cell's_moment_μB": 0, "highest_filled_orbital": {"eV": 0.39, "percent_on_the_guest": 0}, "lowest_empty_orbital": {"eV": 1.5, "percent_on_the_guest": 0}}}}, "HSE06": {"moments_and_shares": "Hirshfeld's and Voronoi's, in our DFT code", "nearest_atoms_of_the_replaced_atom_Å": {"Se": [2.4, 2.41, 2.43]}, "by_charge": {"0": {"nearest_atoms_Å": {"Se": [2.36, 2.38, 2.38, 2.54]}, "guest_off_its_site_Å": 0.53, "largest_move_of_a_host_atom_Å": 0.88, "the_cell's_moment_μB": 0, "highest_filled_orbital": {"eV": -0.19, "percent_on_the_guest": 1}, "lowest_empty_orbital": {"eV": 2.14, "percent_on_the_guest": 1}}, "-2": {"nearest_atoms_Å": {"Se": [2.37, 2.45, 2.48, 2.58, 2.66]}, "guest_off_its_site_Å": 0.25, "largest_move_of_a_host_atom_Å": 1.25, "the_cell's_moment_μB": 0, "highest_filled_orbital": {"eV": 0.45, "percent_on_the_guest": 1}, "lowest_empty_orbital": {"eV": 2.07, "percent_on_the_guest": 0}}}}, "DD-RSH-CAM": {"moments_and_shares": "Hirshfeld's and Voronoi's, in our DFT code", "nearest_atoms_of_the_replaced_atom_Å": {"Se": [2.4, 2.41, 2.43]}, "by_charge": {"0": {"nearest_atoms_Å": {"Se": [2.36, 2.37, 2.38, 2.54]}, "guest_off_its_site_Å": 0.53, "largest_move_of_a_host_atom_Å": 0.88, "the_cell's_moment_μB": 0, "highest_filled_orbital": {"eV": -0.19, "percent_on_the_guest": 1}, "lowest_empty_orbital": {"eV": 2.27, "percent_on_the_guest": 1}}, "-2": {"nearest_atoms_Å": {"Se": [2.37, 2.45, 2.48, 2.58, 2.66]}, "guest_off_its_site_Å": 0.25, "largest_move_of_a_host_atom_Å": 1.25, "the_cell's_moment_μB": 0, "highest_filled_orbital": {"eV": 0.45, "percent_on_the_guest": 1}, "lowest_empty_orbital": {"eV": 2.2, "percent_on_the_guest": 0}}}}}, "structure": {"host": {"relaxed_in": "r²SCAN+rVV10", "relaxed_by": "our DFT code", "cell": {"a": 4.322, "b": 9.996, "c": 12.807, "beta": 109.2}, "sites": [["As", "4e", 0.108, 0.1757, 0.4892], ["As", "4e", 0.3747, 0.1973, 0.7645], ["Se", "4e", 0.1281, 0.6193, 0.5974], ["Se", "4e", 0.3178, 0.0911, 0.3468], ["Se", "4e", 0.4401, 0.702, 0.3782]], "starting_structure": "a measured one from the Crystallography Open Database"}, "defect_in_r²SCAN+rVV10": {"supercell_vectors_Å": [[0.0, 9.996, 0.0], [0.104, 0.0, 12.094], [12.967, 0.0, 0.006]], "the_16_nearest_atoms_from_the_guest_by_charge_Å": {"0": [["Se", -0.63, 2.06, 0.97], ["Se", 1.13, 0.42, -2.04], ["Se", 1.48, -1.19, 1.43], ["Se", -2.11, -1.13, 0.91], ["As", -2.08, 0.82, 2.43], ["As", 2.19, 0.82, 2.49], ["Se", -2.99, 0.58, -2.16], ["As", -0.24, -0.71, -3.68], ["Se", 1.68, -3.3, -1.62], ["Se", 3.69, 1.67, 0.74], ["Se", -0.72, -0.35, 4.08], ["As", -4.18, -0.49, -0.37], ["As", 4.25, -0.44, -0.27], ["Se", -0.47, 3.78, -2.27], ["Se", -0.27, -4.31, 1.11], ["Se", -2.64, -3.28, -1.68]], "-2": [["Se", 1.52, -0.81, 1.63], ["Se", 1.04, 1.14, -1.91], ["Se", -0.64, 2.21, 0.95], ["Se", 0.71, -2.03, -1.43], ["Se", -2.26, -0.84, 1.14], ["As", -2.1, 1.18, 2.52], ["As", -0.25, -0.12, -3.51], ["As", 2.08, 1.25, 2.63], ["Se", -3.07, 0.99, -1.97], ["As", 4.12, -0.03, -0.12], ["Se", 3.58, 2.1, 0.88], ["As", -4.26, -0.1, -0.18], ["Se", -0.75, -3.97, 1.42], ["Se", -0.76, 0.05, 4.24], ["Se", -2.99, -2.86, -1.53], ["As", 1.11, -4.34, -0.94]]}}}, "notes": {"on all the methods": ["Charges from 0 to −2 were calculated, in a supercell of 60 atoms whose images lie 10.0 Å apart. There, at one mean-value k-point, away from Γ, VASP relaxed 55 defect structures with PBEsol, and then, with r²SCAN+rVV10, the best at each charge that the defect held. A relaxation stops, often at its first step in the second functional, once it is predicted to gain under 4 meV more in the first or 8 meV in the second (16 after its first step), and that gain is counted. One that runs out of steps may have up to 50 meV left. The size correction (after Kumagai and Oba) uses a static permittivity of 7.4 to 14.9 by axis. Of the structures in PBEsol, 28 began from random distortions on the reported site, at charges of 0, −1 and −2, and seven of these came to no usable end. Where PBEsol left other forms near the best there, the lowest few were relaxed in r²SCAN+rVV10 too. Last, four in PBEsol began from the best structure of a nearby charge. That stage found no clearly lower state that is counted. Each of two sites of As had its own search through the charges. The numbers here are for the site As2, on which the defect costs least in r²SCAN+rVV10, to within 0.05 eV, at a charge of 0.", "No run was made at a positive charge, since the search stops where PBEsol shows no level of the defect's own for more holes, so such a state isn't ruled out. That near the conduction-band bottom, and at so high a charge, (0/−2) may not lie in the gap at all, given the error of the correction for the cell's size. No sure result came of the search for a distortion that traps a hole at a charge of −2, so a lower state at a charge of −1 may have been missed.", "The levels on the other site are only for information, and are from r²SCAN+rVV10's energies in the first supercell, counted from HSE06's valence-band top. On As1 it costs 0.30 eV more in mid-gap, and has (0/−1) at 1.58 eV; (−1/−2) at 1.78 eV.", "Only the nearest neighbours are listed, so longer bonds may be left out.", "An element's sites are numbered in the order in which the structure lists them.", "Every value leaves out spin–orbit coupling, which in r²SCAN+rVV10 hardly changes the host's gap.", "The host was relaxed with its symmetry kept. On a coarser k-mesh that both codes took, VASP's gap with the supercell's PAW files differs from our DFT code's in HSE06 by −0.006 eV (−0.3%), and in DD-RSH-CAM by +0.011 eV (+0.5%).", "DD-RSH-CAM's share of exact exchange comes from the electronic permittivity in r²SCAN, and wasn't made self-consistent. Fitted to the screening in the random-phase approximation on r²SCAN's bands, its inverse range is 1.20 Å⁻¹.", "The search can still miss a lower structure. In 91 settled defects of a random sample, twelve further random starting structures at each charge that they held lowered the least energy at some Fermi level by over 0.1 eV in 11, in r²SCAN's first supercell. The median of those falls was 0.4 eV (17% of the gap), and the largest 1.9 eV. Counting unstable charges too, 27 of 424 states fell by over 0.1 eV. This record's values include no such further random structures.", "To scale any error here, 0.1 eV is 5% of this crystal's gap in HSE06. The tests and other runs of ours that the methods' notes cite mostly used earlier builds of the programs."], "on r²SCAN+rVV10": ["Aligned by the mean electrostatic potential, HSE06's valence-band top lies 0.25 eV below r²SCAN+rVV10's, and its conduction-band bottom 0.26 eV above r²SCAN+rVV10's, whose gap is 1.48 eV with the supercell's settings. Unless it is said below, a deep level stays put while those edges move, so its depth changes by that edge's shift.", "With r²SCAN+rVV10, VASP also relaxed the states that are stable or nearly so in a larger supercell, of 120 atoms whose images lie 15.7 Å apart, and corrected them likewise. That changed their energies by −0.03 eV at 0, −0.03 eV at −1 and −0.04 eV at −2. In that cell they and the perfect crystal were last relaxed with four k-points in place of one, which by itself changed their energies by up to 0.04 eV, except that a state with a trapped or a widely spread carrier kept one, and takes that change from a state without it. The results include those changes, while the structures and the relaxation that follows a capture are the first cell's. Any other charge takes the change of the nearest one that was repeated. Counting from the valence-band top, the first cell alone gave (0/−2) at 1.82 eV.", "The level (0/−2) takes more than one electron at once (negative U), and there the charge −1 lies 0.30 eV higher.", "At a charge of −2, it has 5 Se at 2.37 to 2.67 Å, where As had 3 Se at 2.41 to 2.44 Å, and lies 0.3 Å off the site, and one Se atom has moved 1.2 Å towards the defect's site. At a charge of 0, it has 4 Se at 2.36 to 2.56 Å, where As had 3 Se at 2.41 to 2.44 Å, and lies 0.5 Å off the site, and one Se atom has moved 0.9 Å towards the defect's site.", "The following capture's numbers are only for information, and aren't settled, since a carrier has a wide orbital, which so small a cell confines. At a charge of −2 the defect can capture a hole from the valence-band top, which frees 1.52 eV. The atoms then move, by 15.7 amu^½ Å in mass-weighted distance. Any error in HSE06's gap passes into these energies. So this capture's relaxation probably includes a step from one well to another, which one pair of parabolas doesn't describe, and no phonon energy, Huang–Rhys factor, barrier or width is given. This capture is at the level (−1/−2), 1.52 eV above the valence-band top and 0.48 eV below the conduction-band bottom. That isn't among the levels above, since the state at a charge of −1 misses being stable by 0.30 eV where it comes nearest. In that state, with one unpaired electron and 41% of the atoms' spin on three As and two Se, it has 4 Se at 2.36 to 2.56 Å, where As had 3 Se at 2.41 to 2.44 Å, and lies 0.6 Å off the site, and one Se atom has moved 1.0 Å towards the defect's site.", "These further numbers aren't settled. At a charge of −1 the search for a trapped hole found one that is bound by 1.28 eV, but its level reached the gap's other edge, where this method can't follow it. The distortion that traps the hole costs 0.60 eV, so that its light would peak at 0.12 eV.", "The level (0/−2) lies inside r²SCAN's own conduction band, and would leave the gap if it moved with that edge to HSE06's.", "The chemical potentials rest on energies at 0 K in r²SCAN+rVV10, by our DFT code, of the elements, the host and any competing phases, each relaxed within its symmetry and searched for lower magnetic states in small cells. Those phases were picked from lists of known and predicted crystals by earlier calculations and learned potentials' estimates, so one may have been missed. Unmeasured cells that seem to be only the host with a little of the guest weren't counted.", "The formation energy depends only on the difference between the two chemical potentials, and other pairs may give the same."], "on HSE06": ["Our DFT code then relaxed the perfect cell and three of the defect's structures in HSE06, on the same lattice but without dispersion forces. The perfect cell's atoms moved by up to 0.03 Å, which gained 0.11 eV, and the defect's structures were given the same moves beforehand. The valence-band top and the gap of 2.04 eV are HSE06's by our DFT code for the crystal's own cell, whose atoms were relaxed likewise, but on a k-mesh and with its symmetry kept. That widened the gap by 0.04 eV.", "At each structure's end our DFT code searched for a lower electronic state, with the net spin free. The atoms were held in that search, so it can miss a state that is lower only once they have moved. For the states that count it found none more than 0.03 eV lower.", "With r²SCAN+rVV10, VASP also relaxed the states that are stable or nearly so in a larger supercell, of 120 atoms whose images lie 15.7 Å apart, and corrected them likewise. That changed their energies by −0.03 eV at 0, −0.03 eV at −1 and −0.04 eV at −2. In that cell they and the perfect crystal were last relaxed with four k-points in place of one, which by itself changed their energies by up to 0.04 eV, except that a state with a trapped or a widely spread carrier kept one, and takes that change from a state without it. HSE06 wasn't run in that cell, and its energies at those charges are given the same changes. Any other charge takes the change of the nearest one that was repeated.", "As the Fermi level rises through the gap, the defect's charge goes from 0 to −2. (0/−2) lies 1.88 eV above the valence-band top and 0.16 eV below the conduction-band bottom. It takes more than one electron at once (negative U), and there the charge −1 lies 0.18 eV higher. No positive state was found to be stable in the gap.", "Counting from the valence-band top, the study from r²SCAN+rVV10's energies, in HSE06's gap of 2.00 eV on r²SCAN's structure, has (0/−2) at 1.81 eV.", "At a charge of −2, it has 5 Se at 2.37 to 2.66 Å, where As had 3 Se at 2.40 to 2.43 Å, and lies 0.3 Å off the site, and one Se atom has moved 1.3 Å towards the defect's site. At a charge of 0, it has 4 Se at 2.36 to 2.54 Å, where As had 3 Se at 2.40 to 2.43 Å, and lies 0.5 Å off the site, and one Se atom has moved 0.9 Å towards the defect's site.", "The defect's own relaxation in HSE06 gained 0.01 eV at 0, 0.02 eV at −1 and 0.02 eV at −2.", "The following capture's numbers are only for information, and aren't settled, since one of its two states isn't counted as stable. At a charge of −2 the defect can capture a hole from the valence-band top, which frees 1.69 eV. The atoms then move, by 16.3 amu^½ Å in mass-weighted distance, and give 0.85 eV to phonons, so the emission peaks at 0.84 eV. Of that relaxation, 0.04 eV is the correction for the cell's size, mostly for the ions' polarisation beyond it. The motion and its forces are only those within the cell. Any error in HSE06's gap passes into these energies. So this capture's relaxation probably includes a step from one well to another, which one pair of parabolas doesn't describe, and no phonon energy, Huang–Rhys factor, barrier or width is given. This capture is at the level (−1/−2), 1.69 eV above the valence-band top and 0.34 eV below the conduction-band bottom. That isn't among the levels above, since the state at a charge of −1 misses being stable by 0.18 eV where it comes nearest. In that state, with one unpaired electron and 45% of the atoms' spin on three As and three Se, it has 4 Se at 2.36 to 2.54 Å, where As had 3 Se at 2.40 to 2.43 Å, and lies 0.6 Å off the site, and one Se atom has moved 1.0 Å towards the defect's site."], "on DD-RSH-CAM": ["Our DFT code then relaxed the perfect cell and three of the defect's structures in DD-RSH-CAM, on the same lattice but without dispersion forces. The perfect cell's atoms moved by up to 0.03 Å, which gained 0.12 eV, and the defect's structures were given the same moves beforehand. The valence-band top and the gap of 2.16 eV are DD-RSH-CAM's by our DFT code for the crystal's own cell, whose atoms were relaxed likewise, but on a k-mesh and with its symmetry kept. That widened the gap by 0.04 eV. DD-RSH-CAM's share of exact exchange falls from 100% at short range to 11% at long range, which is the inverse of the crystal's electronic permittivity, and is half way between at 0.4 Å.", "At each structure's end our DFT code searched for a lower electronic state, with the net spin free. The atoms were held in that search, so it can miss a state that is lower only once they have moved. For the states that count it found none more than 0.03 eV lower.", "With r²SCAN+rVV10, VASP also relaxed the states that are stable or nearly so in a larger supercell, of 120 atoms whose images lie 15.7 Å apart, and corrected them likewise. That changed their energies by −0.03 eV at 0, −0.03 eV at −1 and −0.04 eV at −2. In that cell they and the perfect crystal were last relaxed with four k-points in place of one, which by itself changed their energies by up to 0.04 eV, except that a state with a trapped or a widely spread carrier kept one, and takes that change from a state without it. DD-RSH-CAM wasn't run in that cell, and its energies at those charges are given the same changes. Any other charge takes the change of the nearest one that was repeated.", "As the Fermi level rises through the gap, the defect's charge goes from 0 to −2. (0/−2) lies 1.94 eV above the valence-band top and 0.21 eV below the conduction-band bottom. It takes more than one electron at once (negative U), and there the charge −1 lies 0.16 eV higher. No positive state was found to be stable in the gap.", "Counting from the valence-band top, the study from r²SCAN+rVV10's energies, in HSE06's gap of 2.0 eV, has (0/−2) at 1.81 eV. That puts (0/−2) 0.18 eV below HSE06's conduction-band bottom.", "At a charge of −2, it has 5 Se at 2.37 to 2.66 Å, where As had 3 Se at 2.40 to 2.43 Å, and lies 0.3 Å off the site, and one Se atom has moved 1.3 Å towards the defect's site. At a charge of 0, it has 4 Se at 2.36 to 2.54 Å, where As had 3 Se at 2.40 to 2.43 Å, and lies 0.5 Å off the site, and one Se atom has moved 0.9 Å towards the defect's site.", "The defect's own relaxation in DD-RSH-CAM gained 0.01 eV at 0, 0.02 eV at −1 and 0.02 eV at −2.", "The following capture's numbers are only for information, and aren't settled, since one of its two states isn't counted as stable. At a charge of −2 the defect can capture a hole from the valence-band top, which frees 1.78 eV. The atoms then move, by 16.3 amu^½ Å in mass-weighted distance, and give 0.87 eV to phonons, so the emission peaks at 0.92 eV. Of that relaxation, 0.04 eV is the correction for the cell's size, mostly for the ions' polarisation beyond it. The motion and its forces are only those within the cell. Any error in DD-RSH-CAM's gap passes into these energies. So this capture's relaxation probably includes a step from one well to another, which one pair of parabolas doesn't describe, and no phonon energy, Huang–Rhys factor, barrier or width is given. This capture is at the level (−1/−2), 1.78 eV above the valence-band top and 0.37 eV below the conduction-band bottom. That isn't among the levels above, since the state at a charge of −1 misses being stable by 0.16 eV where it comes nearest. In that state, with one unpaired electron and 43% of the atoms' spin on three As and three Se, it has 4 Se at 2.36 to 2.54 Å, where As had 3 Se at 2.40 to 2.43 Å, and lies 0.6 Å off the site, and one Se atom has moved 1.0 Å towards the defect's site."]}, "run_times": ["HSE06 single point, with a search for lower states, in our DFT code, 2 runs (60 atoms): 336 to 377 s each on 8 vCPUs (AMD EPYC, Intel Xeon).", "HSE06 relaxation, with a search for lower states, in our DFT code, 4 runs (60 atoms): 336 to 1,240 s each on 8 vCPUs (AMD EPYC, Intel Xeon).", "HSE06 band edges of the host in our DFT code (20 atoms): 18 s on 16 vCPUs (AMD EPYC).", "HSE06 relaxation of the host's own cell in our DFT code (20 atoms): 133 s on 8 vCPUs (Intel Xeon).", "HSE06 band edges of the host in our DFT code (20 atoms): 52 s on 8 vCPUs (AMD EPYC).", "DD-RSH-CAM single point, with a search for lower states, in our DFT code, 2 runs (60 atoms): 477 to 1,130 s each on 8 vCPUs (Intel Xeon).", "DD-RSH-CAM relaxation, with a search for lower states, in our DFT code, 4 runs (60 atoms): 529 to 2,178 s each on 8 vCPUs (AMD EPYC, Intel Xeon).", "DD-RSH-CAM band edges of the host in our DFT code (20 atoms): 24 s on 16 vCPUs (AMD EPYC).", "DD-RSH-CAM relaxation of the host's own cell in our DFT code (20 atoms): 84 s on 8 vCPUs (AMD EPYC).", "DD-RSH-CAM band edges of the host in our DFT code (20 atoms): 127 s on 8 vCPUs (Intel Xeon).", "HSE06 single point of a reference in our DFT code, 2 runs (1 to 2 atoms): 11 to 28 s each on 8 vCPUs (AMD EPYC).", "r²SCAN+rVV10 single point, with a search for lower states, in our DFT code, 3 runs (60 atoms): 75 to 138 s each on 8 vCPUs (AMD EPYC, Intel Xeon).", "r²SCAN+rVV10 single point of a reference in our DFT code, 2 runs (1 to 2 atoms): 2 to 7 s each on 8 vCPUs (AMD EPYC, Intel Xeon)."]}